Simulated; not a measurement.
{"formula": "Sr3TcN3", "space_group": "R-3", "property": "electric field gradients and quadrupole couplings", "method": {"name": "r²SCAN", "program": "dft", "known_error": "In our tests on 74 crystals, 83 quadrupole couplings of various elements lay typically 10% from the measured ones, and within 25% four times in five, though small ones can be far off."}, "notes": ["The gradients are for atoms at rest. Vzz is the tensor's principal value of largest size. A coupling is the size of eQVzz/h, for the isotope's tabulated quadrupole moment Q (Stone, IAEA, INDC(NDS)-0833, 2021)."], "caution": "Some of these results are doubtful; see the notes after them.", "structure": {"cell": {"a": 9.597, "c": 10.021}, "sites": [["Sr", "18f", 0.0511, 0.2705, 0.1608], ["Tc", "6c", 0, 0, 0.3817], ["N", "18f", 0.0392, 0.2028, 0.6795]], "relaxed_in": "r²SCAN", "starting_structure": "a guess, made by putting other elements into another crystal's structure, and relaxing or resizing it with learned potentials"}, "values": {"sites": {"Sr": {"Vzz_1e21_V_per_m2": 4.98, "asymmetry": 0.96, "isotope": "87Sr", "quadrupole_coupling_size_MHz": 36.7, "highest_NQR_line_MHz": 5.64}, "Tc": {"Vzz_1e21_V_per_m2": 2.99, "asymmetry": 0.0, "isotope": "99Tc", "quadrupole_coupling_size_MHz": 9.32, "highest_NQR_line_MHz": 1.55}, "N": {"Vzz_1e21_V_per_m2": -1.4, "asymmetry": 0.31, "Vzz_axis": "at 59° to its shortest bond (to Tc)", "isotope": "14N", "quadrupole_coupling_size_MHz": 0.694, "highest_NQR_line_MHz": 0.574}}}, "ground_state": {"method": "r²SCAN", "program": "dft", "energy_above_hull_meV_per_atom": 0, "magnetic_order": "none"}, "notes_on_the_results": {"notes": ["By Löwdin's projections, N's p orbital along the axis of Vzz holds 1.42 electrons, and the two across it 1.35 each on average. These counts move charge from anions to cations, so they compare only between sites with like neighbours, and to about 0.03 electron. In our tests an imbalance of under 0.2 electron followed the gradient poorly.", "At Sr and Tc, a coarser mesh of k-points may change the gradient by up to a quarter, or by 0.04 × 10²¹ V/m² where it is small.", "Where the asymmetry is near 1, Vzz's sign and axis say little.", "The remaining notes are on the crystal's structure and ground state.", "The ground state's bands, in r²SCAN, touch or overlap only slightly, and that functional can close a real gap."]}, "run_times": {"this_property": ["r²SCAN single point with electric field gradients, 2 runs (14 atoms): 6 s (324 k-points) and 8 s (832 k-points) on 16 vCPUs (AMD EPYC).", "r²SCAN single point (14 atoms, 324 k-points): 7 s on 16 vCPUs (AMD EPYC).", "Together these used 5.6 vCPU-minutes."]}}